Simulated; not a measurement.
{"formula": "Y4CSe2S", "space_group": "P2/m", "property": "band gap", "method": {"name": "HSE06, without phonons or spin–orbit coupling", "program": "dft", "known_error": "In our tests HSE06 closed several narrow gaps, of up to 0.3 eV, and an optical one of 0.75 eV. A zero can also be false where the real crystal has a lower symmetry."}, "notes": ["The calculation keeps the crystal's symmetry, so it could miss a gap that needs orbitals or charges to order, or atoms to pair."], "values": {"band_gap_eV": 0.0}, "structure": {"cell": {"a": 6.777, "b": 3.858, "c": 6.923, "beta": 108.61}, "sites": [["Y", "2m", 0.2356, 0, 0.7829], ["Y", "2n", 0.2154, 0.5, 0.2092], ["C", "1a", 0, 0, 0], ["Se", "1f", 0, 0.5, 0.5], ["Se", "1g", 0.5, 0, 0.5], ["S", "1e", 0.5, 0.5, 0]], "relaxed_in": "r²SCAN", "starting_structure": "a calculated one from the Alexandria database"}, "ground_state": {"method": "r²SCAN", "program": "dft", "energy_above_hull_meV_per_atom": 1, "band_gap_eV": 0.0, "magnetic_order": "none"}, "run_times": {"this_property": ["HSE06 single point with band energies (8 atoms, 96 k-points, bands at 5 k-points): 34 s on 16 vCPUs (Intel Xeon)."]}}